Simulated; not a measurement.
{"formula": "Mg(HSO4)2", "space_group": "P2_1/c", "property": "refractive index and optical absorption", "method": {"name": "r²SCAN by independent particles, moved to HSE06's gap, without excitons, local fields, phonons or spin–orbit coupling", "program": "dft", "known_error": "In our tests on 54 crystals with direct gaps over 1.2 eV, it missed the refractive index measured below the gap by 3% on average, while Abbe numbers were about a quarter too high, and absorption near the edge was often only half the measured."}, "notes": ["The onsets share the error of HSE06's gap. In our tests on 19 crystals other than halides to which it gave over 6 eV, HSE06 missed the measured gap, mostly an edge of absorption, by 0.65 eV on average, and was usually too narrow.", "The remaining notes are on the crystal's structure and ground state.", "The gap in r²SCAN is typically 20 to 30% too narrow, by our tests."], "values": {"refractive_index_at_long_wavelengths": 1.54, "electronic_permittivity": 2.38, "refractive_index_at_589_nm": 1.55, "refractive_index_at_589_nm_by_polarisation": {"at 8° from c": 1.53, "along b": 1.56, "nearly perpendicular to the bc plane": 1.56}, "birefringence_at_long_wavelengths": 0.029, "birefringence_at_589_nm": 0.03, "abbe_number": 91, "onset_of_direct_absorption_at_1_per_μm_eV": 9.38, "onset_above_band_gap_eV": 1.42, "onset_of_direct_absorption_at_10_per_μm_eV": 10.07, "direct_absorption_at_589_nm_per_μm": 0, "efficiency_of_an_ideal_solar_cell_0.5_μm_thick_by_direct_absorption_percent": 0.0}, "structure": {"cell": {"a": 4.936, "b": 8.269, "c": 8.075, "beta": 117.33}, "sites": [["Mg", "2a", 0, 0, 0], ["H", "4e", 0.4295, -0.0213, 0.6432], ["S", "4e", 0.3333, 0.1758, 0.772], ["O", "4e", 0.0848, 0.1182, 0.8048], ["O", "4e", 0.2914, 0.1551, 0.2111], ["O", "4e", 0.3217, 0.0831, 0.6004], ["O", "4e", 0.3679, 0.6502, 0.5701]], "relaxed_in": "r²SCAN", "starting_structure": "a measured one from the Crystallography Open Database"}, "ground_state": {"method": "r²SCAN", "program": "dft", "energy_above_hull_meV_per_atom": 0, "magnetic_order": "none"}, "notes_on_the_results": {"notes": ["Every transition is moved up by 1.24 eV, which makes the least direct gap 7.96 eV, as in HSE06. That is also its band gap.", "The transition across r²SCAN's least direct gap, at Γ, is forbidden or nearly so: its Kane energy 2|p|²/m is under 0.01 eV. The first transition at that point whose mean Kane energy is 1 eV or more lies 1.56 eV higher.", "Direct absorption that is under 1 per μm, but can still matter in a thick piece, begins at the least direct gap of 7.96 eV.", "Some polarisation reaches 1 per μm at 9.14 eV, and at 9.50 eV all of them do, a spread of 0.36 eV. The first polarisation lies along a and the last nearly perpendicular to the ab plane, 81° apart.", "Up to 15 eV, the mean ε₂, smoothed, has a peak of 3.8 at 11.9 eV."]}, "run_times": {"this_property": ["HSE06 single point with band energies (26 atoms, 20 k-points, bands at 6 k-points): 23 s on 16 vCPUs (AMD EPYC).", "r²SCAN single point with independent-particle optics, 2 runs (26 atoms, 60 k-points): 28 s (1 k-point for the optics, 52 empty bands) and 6.2 min (77 empty bands) on 4 vCPUs (AMD EPYC).", "Together these used 33 vCPU-minutes."]}}